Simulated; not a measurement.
{"series": "A free film of polar orthorhombic (Pca2₁) ZrO2 with (110) faces, 8 layers of cations thick, at its crystal's own lattice, with n × (NH3 taken up) on each face of the cell", "what_changes": "the number n", "about": "These values are gathered from the members' own records, and the series may have further members that aren't given here. A pair of members is compared in the methods that have both. The methods disagree on it if two put it in opposite orders, each by more than any stated margin, and it's otherwise too close to tell if one is within that margin. Signs are counted likewise. A percentage is null where the mean size is within the margin. Agreement between methods doesn't show that they're right.", "quantities": [{"quantity": "the mean surface energy of its two faces, against free NH3 at 0 K, in J/m²", "methods_and_checks": ["Single points, in VASP unless another code is named, on r²SCAN+rVV10 structures that the learned potential PET-MAD searched, at 0 K with static nuclei. One-shot HSE06 is HSE06's energy and levels on r²SCAN+rVV10's orbitals, without self-consistency. r²SCAN+rVV10's adsorption energies of water, with no vibrations, against 10 heats measured on oxides' powders: 39% off on average (our mark is 25%), and 10 are too large in size; the changes between them are 59% off (mark 50%), and 26 of 33 go the right way. This missed our marks. r²SCAN+rVV10's adsorption energies of water and ammonia, with no vibrations, against 6 from thermal desorption off single faces of TiO2 and MgO: 24% off on average (our mark is 25%), and 5 are too large in size; the changes between them are 40% off (mark 50%), and 6 of 6 go the right way. This met our marks. r²SCAN+rVV10's surface energies with water, against 7 measured on powders: 62% off on average (our mark is 25%), and 0 are too large in size; the changes between them are 92% off (mark 50%), and 13 of 17 go the right way. This missed our marks. A search with twice the effort, from another seed, found a lower form, by over 0.02 J/m², in 3 of 34 films with an ending or moved ions that keep their phase. The largest gain was 0.09 J/m², or 8% of their mean surface energy. The records give the forms so found, but a film with no such start may have missed as much."], "members": [{"member": "n = 1", "r²SCAN+rVV10": 1.224, "r²SCAN": 1.056, "PBEsol": 0.96, "LDA": 1.029, "one-shot HSE06": 0.958}, {"member": "n = 3", "note": "Some of its molecules are on no cation, and its levels depend on how those are turned, so they aren't compared.", "r²SCAN+rVV10": 0.319, "r²SCAN": 0.288, "PBEsol": 0.194, "LDA": -0.016, "one-shot HSE06": 0.323}], "agreement": {"margin": 0.02, "all methods": {"on_each_member's_sign": {"agree": 1, "disagree": 0, "too_close_to_tell": 1}, "on_each_pair's_order": {"agree": 1, "disagree": 0}}, "r²SCAN against r²SCAN+rVV10": {"on_each_member's_sign": {"agree": 2, "disagree": 0}, "on_each_pair's_order": {"agree": 1, "disagree": 0}, "mean_difference": -0.0995, "mean_absolute_difference_as_percent_of_the_mean_size": 12.9, "mean_absolute_difference_in_changes_between_members_as_percent_of_their_mean_size": 15.1}, "PBEsol against r²SCAN+rVV10": {"on_each_member's_sign": {"agree": 2, "disagree": 0}, "on_each_pair's_order": {"agree": 1, "disagree": 0}, "mean_difference": -0.195, "mean_absolute_difference_as_percent_of_the_mean_size": 25.2, "mean_absolute_difference_in_changes_between_members_as_percent_of_their_mean_size": 15.4}, "LDA against r²SCAN+rVV10": {"on_each_member's_sign": {"agree": 1, "disagree": 0, "too_close_to_tell": 1}, "on_each_pair's_order": {"agree": 1, "disagree": 0}, "mean_difference": -0.265, "mean_absolute_difference_as_percent_of_the_mean_size": 34.3, "mean_absolute_difference_in_changes_between_members_as_percent_of_their_mean_size": 15.5}, "one-shot HSE06 against r²SCAN+rVV10": {"on_each_member's_sign": {"agree": 2, "disagree": 0}, "on_each_pair's_order": {"agree": 1, "disagree": 0}, "mean_difference": -0.131, "mean_absolute_difference_as_percent_of_the_mean_size": 17.5, "mean_absolute_difference_in_changes_between_members_as_percent_of_their_mean_size": 29.8}}}, {"quantity": "the film's energy over the compound's usual crystal, against free NH3 at 0 K, in meV per cation", "methods_and_checks": ["Single points, in VASP unless another code is named, on r²SCAN+rVV10 structures that the learned potential PET-MAD searched, at 0 K with static nuclei. One-shot HSE06 is HSE06's energy and levels on r²SCAN+rVV10's orbitals, without self-consistency. r²SCAN+rVV10's adsorption energies of water, with no vibrations, against 10 heats measured on oxides' powders: 39% off on average (our mark is 25%), and 10 are too large in size; the changes between them are 59% off (mark 50%), and 26 of 33 go the right way. This missed our marks. r²SCAN+rVV10's adsorption energies of water and ammonia, with no vibrations, against 6 from thermal desorption off single faces of TiO2 and MgO: 24% off on average (our mark is 25%), and 5 are too large in size; the changes between them are 40% off (mark 50%), and 6 of 6 go the right way. This met our marks. r²SCAN+rVV10's surface energies with water, against 7 measured on powders: 62% off on average (our mark is 25%), and 0 are too large in size; the changes between them are 92% off (mark 50%), and 13 of 17 go the right way. This missed our marks. A search with twice the effort, from another seed, found a lower form, by over 0.02 J/m², in 3 of 34 films with an ending or moved ions that keep their phase. The largest gain was 0.09 J/m², or 8% of their mean surface energy. The records give the forms so found, but a film with no such start may have missed as much."], "members": [{"member": "n = 1", "r²SCAN+rVV10": 389.8, "r²SCAN": 356.0, "PBEsol": 330.8, "LDA": 338.5, "one-shot HSE06": 340.2}, {"member": "n = 3", "note": "Some of its molecules are on no cation, and its levels depend on how those are turned, so they aren't compared.", "r²SCAN+rVV10": 127.3, "r²SCAN": 133.6, "PBEsol": 108.4, "LDA": 35.6, "one-shot HSE06": 156.0}], "agreement": {"margin": 3.0, "all methods": {"on_each_member's_sign": {"agree": 2, "disagree": 0}, "on_each_pair's_order": {"agree": 1, "disagree": 0}}, "r²SCAN against r²SCAN+rVV10": {"on_each_member's_sign": {"agree": 2, "disagree": 0}, "on_each_pair's_order": {"agree": 1, "disagree": 0}, "mean_difference": -13.8, "mean_absolute_difference_as_percent_of_the_mean_size": 7.8, "mean_absolute_difference_in_changes_between_members_as_percent_of_their_mean_size": 15.3}, "PBEsol against r²SCAN+rVV10": {"on_each_member's_sign": {"agree": 2, "disagree": 0}, "on_each_pair's_order": {"agree": 1, "disagree": 0}, "mean_difference": -38.9, "mean_absolute_difference_as_percent_of_the_mean_size": 15.1, "mean_absolute_difference_in_changes_between_members_as_percent_of_their_mean_size": 15.3}, "LDA against r²SCAN+rVV10": {"on_each_member's_sign": {"agree": 2, "disagree": 0}, "on_each_pair's_order": {"agree": 1, "disagree": 0}, "mean_difference": -71.5, "mean_absolute_difference_as_percent_of_the_mean_size": 27.7, "mean_absolute_difference_in_changes_between_members_as_percent_of_their_mean_size": 15.4}, "one-shot HSE06 against r²SCAN+rVV10": {"on_each_member's_sign": {"agree": 2, "disagree": 0}, "on_each_pair's_order": {"agree": 1, "disagree": 0}, "mean_difference": -10.5, "mean_absolute_difference_as_percent_of_the_mean_size": 15.1, "mean_absolute_difference_in_changes_between_members_as_percent_of_their_mean_size": 29.8}}}, {"quantity": "the energy of the change from the bare film, against free NH3 at 0 K, in eV for each (NH3 taken up)", "methods_and_checks": ["Single points, in VASP unless another code is named, on r²SCAN+rVV10 structures that the learned potential PET-MAD searched, at 0 K with static nuclei. One-shot HSE06 is HSE06's energy and levels on r²SCAN+rVV10's orbitals, without self-consistency. r²SCAN+rVV10's adsorption energies of water, with no vibrations, against 10 heats measured on oxides' powders: 39% off on average (our mark is 25%), and 10 are too large in size; the changes between them are 59% off (mark 50%), and 26 of 33 go the right way. This missed our marks. r²SCAN+rVV10's adsorption energies of water and ammonia, with no vibrations, against 6 from thermal desorption off single faces of TiO2 and MgO: 24% off on average (our mark is 25%), and 5 are too large in size; the changes between them are 40% off (mark 50%), and 6 of 6 go the right way. This met our marks. r²SCAN+rVV10's surface energies with water, against 7 measured on powders: 62% off on average (our mark is 25%), and 0 are too large in size; the changes between them are 92% off (mark 50%), and 13 of 17 go the right way. This missed our marks. A search with twice the effort, from another seed, found a lower form, by over 0.02 J/m², in 3 of 34 films with an ending or moved ions that keep their phase. The largest gain was 0.09 J/m², or 8% of their mean surface energy. The records give the forms so found, but a film with no such start may have missed as much."], "members": [{"member": "n = 1", "r²SCAN+rVV10": -1.533, "r²SCAN": -1.388, "PBEsol": -1.313, "LDA": -1.608, "one-shot HSE06": -1.33}, {"member": "n = 3", "note": "Some of its molecules are on no cation, and its levels depend on how those are turned, so they aren't compared.", "r²SCAN+rVV10": -1.211, "r²SCAN": -1.056, "PBEsol": -1.031, "LDA": -1.344, "one-shot HSE06": -0.935}], "agreement": {"margin": 0.03, "all methods": {"on_each_member's_sign": {"agree": 2, "disagree": 0}, "on_each_pair's_order": {"agree": 1, "disagree": 0}}, "r²SCAN against r²SCAN+rVV10": {"on_each_member's_sign": {"agree": 2, "disagree": 0}, "on_each_pair's_order": {"agree": 1, "disagree": 0}, "mean_difference": 0.15, "mean_absolute_difference_as_percent_of_the_mean_size": 10.9, "mean_absolute_difference_in_changes_between_members_as_percent_of_their_mean_size": 3.1}, "PBEsol against r²SCAN+rVV10": {"on_each_member's_sign": {"agree": 2, "disagree": 0}, "on_each_pair's_order": {"agree": 1, "disagree": 0}, "mean_difference": 0.2, "mean_absolute_difference_as_percent_of_the_mean_size": 14.6, "mean_absolute_difference_in_changes_between_members_as_percent_of_their_mean_size": 12.4}, "LDA against r²SCAN+rVV10": {"on_each_member's_sign": {"agree": 2, "disagree": 0}, "on_each_pair's_order": {"agree": 1, "disagree": 0}, "mean_difference": -0.104, "mean_absolute_difference_as_percent_of_the_mean_size": 7.6, "mean_absolute_difference_in_changes_between_members_as_percent_of_their_mean_size": 18.0}, "one-shot HSE06 against r²SCAN+rVV10": {"on_each_member's_sign": {"agree": 2, "disagree": 0}, "on_each_pair's_order": {"agree": 1, "disagree": 0}, "mean_difference": 0.239, "mean_absolute_difference_as_percent_of_the_mean_size": 17.5, "mean_absolute_difference_in_changes_between_members_as_percent_of_their_mean_size": 22.7}}}, {"quantity": "the mean surface stress, in N/m", "methods_and_checks": ["Single points, in VASP unless another code is named, on r²SCAN+rVV10 structures that the learned potential PET-MAD searched, at 0 K with static nuclei. One-shot HSE06 is HSE06's energy and levels on r²SCAN+rVV10's orbitals, without self-consistency. It hasn't been checked against measurements. A search with twice the effort, from another seed, found a lower form, by over 0.02 J/m², in 3 of 34 films with an ending or moved ions that keep their phase. The largest gain was 0.09 J/m², or 8% of their mean surface energy. The records give the forms so found, but a film with no such start may have missed as much."], "members": [{"member": "n = 1", "r²SCAN+rVV10": -0.63}, {"member": "n = 3", "note": "Some of its molecules are on no cation, and its levels depend on how those are turned, so they aren't compared.", "r²SCAN+rVV10": -0.54}]}, {"quantity": "the polar shift in the film's middle, as a percentage of the crystal's", "methods_and_checks": ["Single points, in VASP unless another code is named, on r²SCAN+rVV10 structures that the learned potential PET-MAD searched, at 0 K with static nuclei. One-shot HSE06 is HSE06's energy and levels on r²SCAN+rVV10's orbitals, without self-consistency. It hasn't been checked against measurements. A search with twice the effort, from another seed, found a lower form, by over 0.02 J/m², in 3 of 34 films with an ending or moved ions that keep their phase. The largest gain was 0.09 J/m², or 8% of their mean surface energy. The records give the forms so found, but a film with no such start may have missed as much. With hydrogen on the faces, the levels depend on which of several nearly tied arrangements is lowest. In 33 of our first 94 watered films with several forms, those within 0.1 eV of each other differed by over 0.5 eV in the vacuum's step, and by up to 1.9 eV, or 30% of an ionisation energy."], "members": [{"member": "n = 1", "r²SCAN+rVV10": 96.0}, {"member": "n = 3", "note": "Some of its molecules are on no cation, and its levels depend on how those are turned, so they aren't compared.", "r²SCAN+rVV10": 97.0}]}]}